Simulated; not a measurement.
{"material": "β-Al₀.₂₅Ga₁.₇₅O₃/β-AlIn₀.₂₅Ga₀.₇₅O₃ on β-Al₀.₂₅Ga₁.₇₅O₃(−201)", "family": "junctions of β-Ga₂O₃'s alloys", "design": {"substrate": "beta-Al0.25Ga1.75O3", "face": "-201", "first": "beta-Al0.25Ga1.75O3", "second": "beta-AlIn0.25Ga0.75O3"}, "junction": "β-Al₀.₂₅Ga₁.₇₅O₃/β-AlIn₀.₂₅Ga₀.₇₅O₃ on β-Al₀.₂₅Ga₁.₇₅O₃(−201)", "structure": "β-gallia", "substrate": "β-Al₀.₂₅Ga₁.₇₅O₃", "face": "(−201)", "method": {"program": "dft", "version": "0.2.0 for most permittivities and relaxations of superlattices", "settings": "PAW at 520 eV. Each layer is relaxed in r²SCAN as a strained bulk crystal. Its band edges are those of a dielectric-dependent hybrid, which is PBE0 with its share of exact exchange set once to the inverse of the layer's electronic permittivity in r²SCAN. r²SCAN adds the shifts from a finer k-mesh and from spin–orbit coupling. The potentials at the atoms of an r²SCAN superlattice line up the two layers, whose middles are held while the interfaces relax, and the barriers are the mean of its two interfaces'."}, "check_against_measurements": {"summary": "The barrier for electrons was compared with 10 measured junctions of β-(Al,Ga)₂O₃ on β-Ga₂O₃ (Bhuiyan et al., 2020, 2021 and 2023; Wakabayashi et al., 2018), each a valence offset from photoemission plus measured gaps, with up to 52% Al, which was rounded to eighths. Its mean error was 0.07 eV in a value and 0.12 eV in a change between two junctions, but nine of the ten come from one laboratory and are uncertain by 0.15 to 0.2 eV, and four are on (100), which isn't offered here since its calculated value depends by up to 0.2 eV on where the alloy's cell is cut. The barrier for holes, on which the type of alignment rests, failed its check, and the face's effect, alloys with In or more Al, other substrates and the gaps are unchecked.", "properties": {"barrier for electrons": {"bar": "met", "least_change_taken_as_resolved": "0.2 eV"}}, "failed": {"barrier for holes": "an error in a change of 0.133 eV, against a bar of 0.06 and 0.125 for predicting no change"}}, "warnings": "An alloy is one small ordered cell, the interfaces are undoped, and the atoms don't vibrate. Whether a layer could be grown, or would relax its strain, separate or take another structure, is untested.", "definitions": "The barrier for electrons is the second layer's conduction edge less the first's, and that for holes is the first's valence edge less the second's. Of the four methods, the last is the result, and the only one that the check against measurements speaks of. The substrate only sets the lattice in the plane. Strain is positive under tension, against a lattice that in an alloy is interpolated linearly between calculated ones.", "barriers_from_the_first_layer_into_the_second_eV": {"r²SCAN": {"electrons": 0.43, "holes": -0.151}, "HSE06": {"electrons": 0.373, "holes": -0.129}, "dielectric-dependent hybrid": {"electrons": 0.448, "holes": 0.022}, "that hybrid with spin–orbit coupling": {"electrons": 0.449, "holes": 0.021}}, "calculated_alignment": "between straddling and staggered, as one barrier is under 0.1 eV", "layers": [{"material": "β-Al₀.₂₅Ga₁.₇₅O₃", "is_an_ordered_model_of_an_alloy": true, "strains_along_the_cell_vectors_in_the_plane_percent": [0.0, 0.0], "principal_strains_in_the_plane_percent": [0.0, 0.0], "strain_along_the_growth_percent": -0.02, "mean_bonds_A": {"Al–O": 1.944, "Ga–O": 1.994, "Ga–O in tetrahedra": 1.844}, "electronic_permittivity_r2scan": 3.66, "share_of_exact_exchange": 0.273, "orbitals_of_the_edges_r2scan": {"valence": {"O 2p": 0.985, "Ga 4p": 0.006, "Ga 3d": 0.006}, "conduction": {"O 2s": 0.314, "O 2p": 0.026, "Al 3s": 0.04, "Ga 4s": 0.607, "Ga 4p": 0.013}}, "gap_eV": {"r²SCAN": 3.2, "HSE06": 4.341, "dielectric-dependent hybrid": 5.305, "that hybrid with spin–orbit coupling": 5.306}, "structure_before_relaxing_A": {"symbols": ["O", "O", "O", "O", "O", "O", "O", "O", "O", "O", "O", "O", "Al", "Ga", "Ga", "Ga", "Ga", "Ga", "Ga", "Ga"], "cell": [[14.667511, 0.0, 0.0], [0.0, 3.023, 0.0], [3.412467, 0.0, 4.671327]], "positions": [[3.277985, 0.0, 1.013678], [10.61174, 1.5115, 1.013678], [12.998115, 0.0, 1.027692], [5.664359, 1.5115, 1.027692], [8.179389, 0.0, 1.237902], [15.513145, 1.5115, 1.237902], [9.900589, 0.0, 3.433425], [2.566833, 1.5115, 3.433425], [5.081864, 0.0, 3.643635], [12.415619, 1.5115, 3.643635], [14.801993, 0.0, 3.657649], [7.468238, 1.5115, 3.657649], [5.007429, 0.0, 0.028028], [12.341184, 1.5115, 0.028028], [13.07255, 0.0, 4.643299], [5.738794, 1.5115, 4.643299], [14.661235, 0.0, 1.798461], [7.327479, 1.5115, 1.798461], [3.418743, 0.0, 2.872866], [10.752499, 1.5115, 2.872866]]}, "structure_after_relaxing_A": {"symbols": ["O", "O", "O", "O", "O", "O", "O", "O", "O", "O", "O", "O", "Al", "Ga", "Ga", "Ga", "Ga", "Ga", "Ga", "Ga"], "cell": [[14.667511, 0.0, 0.0], [0.0, 3.023, 0.0], [3.418365, 0.0, 4.670332]], "positions": [[3.348426, 0.0, 0.992614], [10.602073, 1.5115, 1.027142], [13.016081, 0.0, 1.026206], [5.652694, 1.5115, 0.965812], [8.155614, -0.0, 1.240711], [15.542007, 1.5115, 1.22541], [9.848646, -0.0, 3.478778], [2.58586, 1.5115, 3.43336], [5.116913, 0.0, 3.625175], [12.385878, 1.5115, 3.645268], [14.798627, 0.0, 3.661733], [7.510431, 1.5115, 3.672366], [5.010356, -0.0, 0.008411], [12.346613, 1.5115, 0.019455], [13.047528, -0.0, 4.664963], [5.772477, 1.5115, 4.653606], [14.671639, 0.0, 1.803417], [7.281745, 1.5115, 1.811604], [3.452459, 0.0, 2.855527], [10.712692, 1.5115, 2.891764]]}}, {"material": "β-AlIn₀.₂₅Ga₀.₇₅O₃", "is_an_ordered_model_of_an_alloy": true, "strains_along_the_cell_vectors_in_the_plane_percent": [-0.36, 0.07], "principal_strains_in_the_plane_percent": [-0.36, 0.07], "strain_along_the_growth_percent": 0.21, "mean_bonds_A": {"In–O": 2.128, "Al–O": 1.95, "Al–O in tetrahedra": 1.795, "Ga–O in tetrahedra": 1.839}, "electronic_permittivity_r2scan": 3.4, "share_of_exact_exchange": 0.294, "orbitals_of_the_edges_r2scan": {"valence": {"O 2p": 0.98, "Al 3p": 0.007}, "conduction": {"O 2s": 0.286, "O 2p": 0.092, "In 5s": 0.165, "Al 3s": 0.137, "Al 3p": 0.008, "Ga 4s": 0.296, "Ga 4p": 0.012}}, "gap_eV": {"r²SCAN": 3.479, "HSE06": 4.586, "dielectric-dependent hybrid": 5.775, "that hybrid with spin–orbit coupling": 5.776}, "structure_before_relaxing_A": {"symbols": ["O", "O", "O", "O", "O", "O", "O", "O", "O", "O", "O", "O", "In", "Al", "Al", "Al", "Al", "Ga", "Ga", "Ga"], "cell": [[14.667511, 0.0, 0.0], [0.0, 3.023, 0.0], [3.409313, 0.0, 4.657655]], "positions": [[3.2773, 0.0, 1.010711], [10.611056, 1.5115, 1.010711], [12.997421, 0.0, 1.024684], [5.663665, 1.5115, 1.024684], [8.178554, 0.0, 1.234279], [15.512309, 1.5115, 1.234279], [9.898271, 0.0, 3.423376], [2.564515, 1.5115, 3.423376], [5.079404, 0.0, 3.632971], [12.413159, 1.5115, 3.632971], [14.799524, 0.0, 3.646944], [7.465768, 1.5115, 3.646944], [5.00741, 0.0, 0.027946], [12.341165, 1.5115, 0.027946], [13.069415, 0.0, 4.629709], [5.735659, 1.5115, 4.629709], [14.660021, 0.0, 1.793197], [7.326265, 1.5115, 1.793197], [3.416804, 0.0, 2.864458], [10.750559, 1.5115, 2.864458]]}, "structure_after_relaxing_A": {"symbols": ["O", "O", "O", "O", "O", "O", "O", "O", "O", "O", "O", "O", "In", "Al", "Al", "Al", "Al", "Ga", "Ga", "Ga"], "cell": [[14.667511, 0.0, 0.0], [0.0, 3.023, 0.0], [3.443657, 0.0, 4.663531]], "positions": [[3.074884, -0.0, 1.045335], [10.709688, 1.5115, 0.929611], [13.020958, 0.0, 0.983314], [5.737595, 1.5115, 1.197326], [8.341459, 0.0, 1.193291], [15.392276, 1.5115, 1.267355], [10.108004, 0.0, 3.342631], [2.498035, 1.5115, 3.461839], [4.959468, -0.0, 3.77252], [12.562262, 1.5115, 3.68121], [14.832997, -0.0, 3.612725], [7.305285, 1.5115, 3.617268], [5.000102, -0.0, -0.011568], [12.351181, 1.5115, -0.011784], [13.214398, 0.0, 4.623043], [5.598879, 1.5115, 4.700413], [14.617996, -0.0, 1.799239], [7.452319, 1.5115, 1.763766], [3.355298, -0.0, 2.891788], [10.978597, 1.5115, 2.775993]]}}], "superlattice": {"thicknesses_A": {"β-Al₀.₂₅Ga₁.₇₅O₃": 14.0, "β-AlIn₀.₂₅Ga₀.₇₅O₃": 14.0}, "atoms_held": [1, 4, 7, 10, 13, 16, 19, 22, 25, 28, 31, 34, 37, 40, 43, 46, 49, 52, 55, 58, 61, 64, 67, 70, 73, 76, 79, 82, 85, 88, 91, 94, 97, 100, 103, 106, 109, 112, 115, 118], "structure_before_relaxing_A": {"symbols": ["O", "O", "O", "O", "O", "O", "O", "O", "O", "O", "O", "O", "O", "O", "O", "O", "O", "O", "O", "O", "O", "O", "O", "O", "O", "O", "O", "O", "O", "O", "O", "O", "O", "O", "O", "O", "Al", "Al", "Al", "Ga", "Ga", "Ga", "Ga", "Ga", "Ga", "Ga", "Ga", "Ga", "Ga", "Ga", "Ga", "Ga", "Ga", "Ga", "Ga", "Ga", "Ga", "Ga", "Ga", "Ga", "O", "O", "O", "O", "O", "O", "O", "O", "O", "O", "O", "O", "O", "O", "O", "O", "O", "O", "O", "O", "O", "O", "O", "O", "O", "O", "O", "O", "O", "O", "O", "O", "O", "O", "O", "O", "In", "In", "In", "Al", "Al", "Al", "Al", "Al", "Al", "Al", "Al", "Al", "Al", "Al", "Al", "Ga", "Ga", "Ga", "Ga", "Ga", "Ga", "Ga", "Ga", "Ga"], "cell": [[14.667511, 0.0, 0.0], [0.0, 3.023, 0.0], [5.918555, 0.0, 28.001589]], "positions": [[3.348426, 0.0, 0.992614], [6.766791, 0.0, 5.662946], [10.185156, 0.0, 10.333278], [10.602073, 1.5115, 1.027142], [14.020438, 1.5115, 5.697474], [2.771292, 1.5115, 10.367806], [13.016081, 0.0, 1.026206], [1.766935, 0.0, 5.696538], [5.1853, 0.0, 10.36687], [5.652694, 1.5115, 0.965812], [9.071059, 1.5115, 5.636144], [12.489424, 1.5115, 10.306476], [8.155614, 0.0, 1.240711], [11.573979, 0.0, 5.911043], [14.992344, 0.0, 10.581375], [0.874496, 1.5115, 1.22541], [4.292861, 1.5115, 5.895742], [7.711226, 1.5115, 10.566074], [9.848646, 0.0, 3.478778], [13.267011, 0.0, 8.14911], [16.685376, 0.0, 12.819442], [2.58586, 1.5115, 3.43336], [6.004225, 1.5115, 8.103692], [9.42259, 1.5115, 12.774024], [5.116913, 0.0, 3.625175], [8.535278, 0.0, 8.295507], [11.953643, 0.0, 12.965839], [12.385878, 1.5115, 3.645268], [15.804243, 1.5115, 8.3156], [4.555097, 1.5115, 12.985932], [14.798627, 0.0, 3.661733], [3.549481, 0.0, 8.332065], [6.967846, 0.0, 13.002397], [7.510431, 1.5115, 3.672366], [10.928796, 1.5115, 8.342698], [14.347161, 1.5115, 13.01303], [5.010356, 0.0, 0.008411], [8.428721, 0.0, 4.678743], [11.847086, 0.0, 9.349075], [12.346613, 1.5115, 0.019455], [1.097467, 1.5115, 4.689787], [4.515832, 1.5115, 9.360119], [13.047528, 0.0, 4.664963], [16.465893, 0.0, 9.335295], [5.216747, 0.0, 14.005627], [5.772477, 1.5115, 4.653606], [9.190842, 1.5115, 9.323938], [12.609207, 1.5115, 13.99427], [14.671639, 0.0, 1.803417], [3.422493, 0.0, 6.473749], [6.840858, 0.0, 11.144081], [7.281745, 1.5115, 1.811604], [10.70011, 1.5115, 6.481936], [14.118475, 1.5115, 11.152268], [3.452459, 0.0, 2.855527], [6.870824, 0.0, 7.525859], [10.289189, 0.0, 12.196191], [10.712692, 1.5115, 2.891764], [14.131057, 1.5115, 7.562096], [2.881911, 1.5115, 12.232428], [13.329979, 0.0, 15.056331], [16.773636, 0.0, 19.719862], [5.549782, 0.0, 24.383393], [6.297272, 1.5115, 14.940607], [9.740929, 1.5115, 19.604138], [13.184586, 1.5115, 24.267669], [8.608542, 0.0, 14.99431], [12.052199, 0.0, 19.657841], [15.495856, 0.0, 24.321372], [15.99269, 1.5115, 15.208322], [4.768836, 1.5115, 19.871853], [8.212493, 1.5115, 24.535384], [3.929043, 0.0, 15.204287], [7.3727, 0.0, 19.867818], [10.816357, 0.0, 24.531349], [10.97986, 1.5115, 15.278351], [14.423517, 1.5115, 19.941882], [17.867174, 1.5115, 24.605413], [5.695588, 0.0, 17.353627], [9.139245, 0.0, 22.017158], [12.582902, 0.0, 26.680689], [12.75313, 1.5115, 17.472835], [16.196787, 1.5115, 22.136366], [19.640444, 1.5115, 26.799897], [15.214563, 0.0, 17.783516], [18.65822, 0.0, 22.447047], [7.434366, 0.0, 27.110578], [8.149846, 1.5115, 17.692206], [11.593503, 1.5115, 22.355737], [15.03716, 1.5115, 27.019268], [10.420581, 0.0, 17.623721], [13.864238, 0.0, 22.287252], [17.307895, 0.0, 26.950783], [17.56038, 1.5115, 17.628264], [6.336526, 1.5115, 22.291795], [9.780183, 1.5115, 26.955326], [15.255197, 0.0, 13.999428], [4.031343, 0.0, 18.662959], [7.475, 0.0, 23.32649], [7.938765, 1.5115, 13.999212], [11.382422, 1.5115, 18.662743], [14.826079, 1.5115, 23.326274], [8.801982, 0.0, 18.634039], [12.245639, 0.0, 23.29757], [15.689296, 0.0, 27.961101], [15.853974, 1.5115, 18.711409], [19.297631, 1.5115, 23.37494], [2.155222, 1.5115, 0.036882], [10.20558, 0.0, 15.810235], [13.649237, 0.0, 20.473766], [17.092894, 0.0, 25.137297], [17.707414, 1.5115, 15.774762], [6.48356, 1.5115, 20.438293], [9.927217, 1.5115, 25.101824], [13.610393, 0.0, 16.902784], [17.05405, 0.0, 21.566315], [5.830196, 0.0, 26.229846], [6.566181, 1.5115, 16.786989], [10.009838, 1.5115, 21.45052], [13.453495, 1.5115, 26.114051]]}, "structure_after_relaxing_A": {"symbols": ["O", "O", "O", "O", "O", "O", "O", "O", "O", "O", "O", "O", "O", "O", "O", "O", "O", "O", "O", "O", "O", "O", "O", "O", "O", "O", "O", "O", "O", "O", "O", "O", "O", "O", "O", "O", "Al", "Al", "Al", "Ga", "Ga", "Ga", "Ga", "Ga", "Ga", "Ga", "Ga", "Ga", "Ga", "Ga", "Ga", "Ga", "Ga", "Ga", "Ga", "Ga", "Ga", "Ga", "Ga", "Ga", "O", "O", "O", "O", "O", "O", "O", "O", "O", "O", "O", "O", "O", "O", "O", "O", "O", "O", "O", "O", "O", "O", "O", "O", "O", "O", "O", "O", "O", "O", "O", "O", "O", "O", "O", "O", "In", "In", "In", "Al", "Al", "Al", "Al", "Al", "Al", "Al", "Al", "Al", "Al", "Al", "Al", "Ga", "Ga", "Ga", "Ga", "Ga", "Ga", "Ga", "Ga", "Ga"], "cell": [[14.667511, 0.0, 0.0], [0.0, 3.023, 0.0], [5.918555, 0.0, 28.001589]], "positions": [[3.312203, -0.0, 0.960532], [6.766791, 0.0, 5.662946], [10.168342, -0.0, 10.331055], [10.546851, 1.5115, 0.986949], [14.020438, 1.5115, 5.697474], [2.79368, 1.5115, 10.318284], [12.985221, -0.0, 1.015615], [1.766935, 0.0, 5.696538], [5.174461, -0.0, 10.388644], [5.673883, 1.5115, 0.963116], [9.071059, 1.5115, 5.636144], [12.458394, 1.5115, 10.278698], [8.205591, 0.0, 1.191733], [11.573979, 0.0, 5.911043], [15.008532, 0.0, 10.601251], [0.910624, 1.5115, 1.201589], [4.292861, 1.5115, 5.895742], [7.696256, 1.5115, 10.5474], [9.844587, 0.0, 3.466304], [13.267011, 0.0, 8.14911], [16.94069, 0.0, 12.729753], [2.585255, 1.5115, 3.432412], [6.004225, 1.5115, 8.103692], [9.356737, 1.5115, 12.775214], [5.099076, -0.0, 3.616881], [8.535278, 0.0, 8.295507], [11.815847, -0.0, 13.03133], [12.366541, 1.5115, 3.639208], [15.804243, 1.5115, 8.3156], [4.732743, 1.5115, 12.971765], [14.791511, -0.0, 3.640184], [3.549481, 0.0, 8.332065], [7.093589, 0.0, 13.009413], [7.509954, 1.5115, 3.653925], [10.928796, 1.5115, 8.342698], [14.131662, 1.5115, 12.930156], [5.004949, -0.0, 0.018622], [8.428721, 0.0, 4.678743], [11.824657, 0.0, 9.325416], [12.288494, 1.5115, -0.001217], [1.097467, 1.5115, 4.689787], [4.524267, 1.5115, 9.33122], [13.044232, 0.0, 4.641898], [16.465893, 0.0, 9.335295], [5.361208, 0.0, 14.003829], [5.763175, 1.5115, 4.630092], [9.190842, 1.5115, 9.323938], [12.425613, 1.5115, 14.066117], [14.676127, -0.0, 1.759398], [3.422493, 0.0, 6.473749], [6.84508, -0.0, 11.161941], [7.32803, 1.5115, 1.777785], [10.70011, 1.5115, 6.481936], [14.082508, 1.5115, 11.082314], [3.434443, 0.0, 2.828018], [6.870824, 0.0, 7.525859], [10.207156, -0.0, 12.191451], [10.701832, 1.5115, 2.857888], [14.131057, 1.5115, 7.562096], [3.107568, 1.5115, 12.139704], [13.366625, 0.0, 15.088996], [16.773636, 0.0, 19.719862], [5.568827, 0.0, 24.389648], [6.357543, 1.5115, 14.982092], [9.740929, 1.5115, 19.604138], [13.1682, 1.5115, 24.316702], [8.645841, 0.0, 15.003411], [12.052199, 0.0, 19.657841], [15.506029, 0.0, 24.301098], [15.946364, 1.5115, 15.208846], [4.768836, 1.5115, 19.871853], [8.249958, 1.5115, 24.562294], [3.873586, -0.0, 15.259755], [7.3727, 0.0, 19.867818], [10.811896, -0.0, 24.514865], [10.950835, 1.5115, 15.319011], [14.423517, 1.5115, 19.941882], [17.877279, 1.5115, 24.623668], [5.6996, 0.0, 17.369442], [9.139245, 0.0, 22.017158], [12.340877, -0.0, 26.781331], [12.753729, 1.5115, 17.475776], [16.196787, 1.5115, 22.136366], [19.710946, 1.5115, 26.806836], [15.227728, 0.0, 17.795608], [18.65822, 0.0, 22.447047], [7.569025, 0.0, 27.05903], [8.169179, 1.5115, 17.698155], [11.593503, 1.5115, 22.355737], [14.873516, 1.5115, 27.033959], [10.428694, -0.0, 17.647513], [13.864238, 0.0, 22.287252], [17.181925, -0.0, 26.947151], [17.546636, 1.5115, 17.650296], [6.336526, 1.5115, 22.291795], [9.980689, 1.5115, 27.029276], [15.247379, 0.0, 13.971573], [4.031343, 0.0, 18.662959], [7.494285, -0.0, 23.348348], [8.002479, 1.5115, 14.020619], [11.382422, 1.5115, 18.662743], [14.826571, 1.5115, 23.354064], [8.809118, -0.0, 18.656401], [12.245639, 0.0, 23.29757], [15.542398, -0.0, 27.971996], [15.861246, 1.5115, 18.731737], [19.297631, 1.5115, 23.37494], [2.338221, 1.5115, -0.035098], [10.202447, -0.0, 15.855079], [13.649237, 0.0, 20.473766], [17.08134, -0.0, 25.127658], [17.643662, 1.5115, 15.80451], [6.48356, 1.5115, 20.438293], [9.970224, 1.5115, 25.158455], [13.626998, -0.0, 16.931556], [17.05405, 0.0, 21.566315], [5.91253, 0.0, 26.236784], [6.575172, 1.5115, 16.824029], [10.009838, 1.5115, 21.45052], [13.240761, 1.5115, 26.204169]]}}, "run_times": ["r²SCAN relaxation of a strained layer in the DFT code, 2 runs (20 atoms): 23 to 26 s each on 16 vCPUs (AMD EPYC).", "r²SCAN bands and permittivity of a strained layer in the DFT code, 2 runs (20 atoms): 132 to 170 s each on 16 vCPUs (AMD EPYC).", "r²SCAN, HSE06, dielectric-dependent hybrid and spin–orbit levels of a strained layer in the DFT code, 2 runs (20 atoms): 40 to 83 s each on 16 vCPUs (AMD EPYC).", "r²SCAN relaxation of the superlattice (120 atoms): 342 s on 16 vCPUs (AMD EPYC)."]}